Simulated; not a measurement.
{"formula": "Sr2As2S5", "space_group": "Pca2_1", "property": "spin–orbit splittings at the band edges", "method": {"name": "r²SCAN with spin–orbit coupling", "program": "dft", "known_error": "In our tests on 11 semiconductors with no atom heavier than tellurium, r²SCAN's split-off energies were typically 5% under the measured ones (in Carrier and Wei, arXiv:cond-mat/0403409), while its gaps are usually too narrow, and its spin splittings have had only one test against measurement (Sakano et al., arXiv:1205.3005)."}, "notes": ["The bands, and so the gap, were made self-consistent with spin–orbit coupling, with no atom moved.", "Coordinates of k are in the reciprocal axes of the conventional cell.", "The remaining notes are on the crystal's structure and ground state.", "The gap in r²SCAN is typically 20 to 30% too narrow, by our tests."], "values": {"r²SCAN_gap_without_the_coupling_eV": 1.56, "r²SCAN_gap_with_the_coupling_eV": 1.55, "valence_top_at": "near k = (0, 0.5, 0.42)", "conduction_bottom_at": "near k = (0, 0.5, 0.46)", "valence_spin_splitting_meV": 0, "conduction_spin_splitting_meV": 0}, "structure": {"cell": {"a": 17.087, "b": 8.996, "c": 11.621}, "sites": [["Sr", "4a", 0.0715, 0.0009, 0], ["Sr", "4a", 0.0789, 0.5026, 0.011], ["Sr", "4a", 0.1762, 0.4969, 0.3403], ["Sr", "4a", 0.1791, 0.9807, 0.3508], ["As", "4a", 0.0043, 0.7191, 0.2725], ["As", "4a", 0.1267, 0.1355, 0.6564], ["As", "4a", 0.1292, 0.7619, 0.7003], ["As", "4a", 0.2415, 0.266, 0.0781], ["S", "4a", 0.0002, 0.4735, 0.2668], ["S", "4a", 0.038, 0.9464, 0.7334], ["S", "4a", 0.0483, 0.7496, 0.4529], ["S", "4a", 0.0726, 0.1985, 0.4874], ["S", "4a", 0.1164, 0.7608, 0.1765], ["S", "4a", 0.133, 0.2266, 0.177], ["S", "4a", 0.1838, 0.7486, 0.8754], ["S", "4a", 0.1969, 0.2373, 0.8963], ["S", "4a", 0.2129, 0.9378, 0.6138], ["S", "4a", 0.2443, 0.508, 0.5896]], "relaxed_in": "r²SCAN", "starting_structure": "a guess, made by putting other elements into another crystal's structure, and relaxing or resizing it with learned potentials"}, "ground_state": {"method": "r²SCAN", "program": "dft", "energy_above_hull_meV_per_atom": 0, "magnetic_order": "none"}, "notes_on_the_results": {"notes": ["Without the coupling, neither edge is a threefold level that lies clear of the other bands, so no split-off energy is given.", "Spins at the valence edge: the band's two branches lie within 1 meV of each other. The edge lies 0.045 Å⁻¹ from the zone-boundary point k = (0, 0.5, 0.5), where time reversal makes them meet, and 14 meV higher than the band there. That is more than the splitting, so the edge has been moved by something else, and no linear coefficient describes it.", "Spins at the conduction edge: the band's two branches lie within 1 meV of each other. The edge lies 0.023 Å⁻¹ from the zone-boundary point k = (0, 0.5, 0.5), where time reversal makes them meet, and 1.6 meV lower than the band there. That is more than the splitting, so the edge has been moved by something else, and no linear coefficient describes it."]}, "run_times": {"this_property": ["r²SCAN+SOC single point with band energies (72 atoms, 8 k-points, with a search for the band edges over many further k-points): 19 min on 16 vCPUs (AMD EPYC)."]}}